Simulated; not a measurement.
{"formula": "FeCoIr4", "space_group": "Cmc2_1", "property": "Mössbauer parameters", "of": {"nucleus": "193Ir"}, "method": {"name": "r²SCAN", "program": "dft", "known_error": "These runs use the DFT code's usual PAW data, as the ground state did."}, "notes": ["The hyperfine field rests on the calculated magnetic order, leaves out its orbital and dipolar parts, which can be as large, and isn't given as a value. It has hardly been tested at this nucleus, and may be several times off.", "Spin–orbit coupling is left out, which can move the gradients at and beside Ir. In our tests it moved some heavy elements' by next to nothing, and Bi's in Bi₂Se₃ by over half.", "The gradients are those of the magnetic state, whose order, uneven filling of the orbitals or slight distortion can give a site a gradient or an asymmetry that the structure's symmetry forbids.", "The remaining notes are on the crystal's structure and ground state.", "r²SCAN puts the magnetic metals Cr, Fe and Co too low in energy beside many of their compounds, so one that has been made can seem unstable, most of all where that element is among its competing phases.", "r²SCAN can give a metal moments that are too large, or that the real one lacks, and can choose the wrong order."], "values": {"sites": {"Ir1": {"isomer_shift_mm_per_s": 0.39, "quadrupole_splitting_mm_per_s": -1.2, "Vzz_1e21_V_per_m2": -7.1, "asymmetry": 0.76, "Vzz_axis": "at 12° to its shortest bond (to Fe)", "contact_hyperfine_field_T": null}, "Ir2": {"isomer_shift_mm_per_s": 0.42, "quadrupole_splitting_mm_per_s": 0.85, "Vzz_1e21_V_per_m2": 5.35, "asymmetry": 0.44, "Vzz_axis": "at 73° to its shortest bond (to Fe)", "contact_hyperfine_field_T": null}, "Ir3": {"isomer_shift_mm_per_s": 0.3, "quadrupole_splitting_mm_per_s": 0.35, "Vzz_1e21_V_per_m2": 2.28, "asymmetry": 0.19, "Vzz_axis": "at 35° to its shortest bond (to Co)", "contact_hyperfine_field_T": null}, "Ir4": {"isomer_shift_mm_per_s": 0.32, "quadrupole_splitting_mm_per_s": 0.52, "Vzz_1e21_V_per_m2": 3.26, "asymmetry": 0.42, "Vzz_axis": "at 17° to its shortest bond (to Ir)", "contact_hyperfine_field_T": null}}, "mean_isomer_shift_mm_per_s": 0.36}, "structure": {"cell": {"a": 2.703, "b": 13.758, "c": 8.673}, "sites": [["Fe", "4a", 0, 0.1714, 0], ["Co", "4a", 0, 0.2788, 0.2574], ["Ir", "4a", 0, 0.0571, 0.7584], ["Ir", "4a", 0, 0.1685, 0.507], ["Ir", "4a", 0, 0.3816, 0.7547], ["Ir", "4a", 0, 0.4941, 0.5084]], "relaxed_in": "r²SCAN", "starting_structure": "a calculated one from the Alexandria database"}, "ground_state": {"method": "r²SCAN", "program": "dft", "energy_above_hull_meV_per_atom": 78, "magnetic_order": "antiferromagnetic"}, "notes_on_the_results": {"notes": ["The parameters are for atoms at rest. Velocities are for the γ ray of 73 keV. The splitting has the sign of eQVzz, for the ground level's tabulated quadrupole moment Q of +751 mb (Stone, IAEA, INDC(NDS)-0833, 2021). A site's number counts its element's sites in the structure's order.", "At Ir1 the calculation gives a contact hyperfine field of size 26.1 T.", "At Ir2 the calculation gives a contact hyperfine field of size 64.7 T.", "At Ir3 the calculation gives a contact hyperfine field of size 52.8 T.", "At Ir4 the calculation gives a contact hyperfine field of size 12.9 T.", "By Löwdin's projections in the DFT code, Ir1's d orbitals hold 7.92 electrons, and dxy + dx²−y² − (dxz + dyz)/2 − dz² is −0.06, with z along the axis of Vzz; Ir2's d orbitals hold 7.97 electrons, and dxy + dx²−y² − (dxz + dyz)/2 − dz² is +0.03, with z along the axis of Vzz; Ir4's d orbitals hold 7.91 electrons, and dxy + dx²−y² − (dxz + dyz)/2 − dz² is +0.08, with z along the axis of Vzz. These counts move charge from anions to cations, so they compare only between sites with like neighbours, and to about 0.03 electron. A positive imbalance makes Vzz more positive, but uneven p orbitals, which aren't counted, often outweigh it.", "The isomer shift is against Ir metal, from the density at the nucleus by a straight line that is fitted to the measured shifts of 7 sites. So few sites make the known error itself unsure, and five of them are complex ions, which we calculated in salts of our own choice."]}, "run_times": {"this_property": ["r²SCAN single point with electric field gradients (24 atoms, 624 k-points, spin-polarised): 5.2 min on 16 vCPUs (Intel Xeon).", "r²SCAN single point with electric field gradients on a coarser k-mesh as a check (24 atoms, 270 k-points, spin-polarised): 3.1 min on 16 vCPUs (Intel Xeon).", "r²SCAN single point (24 atoms, 270 k-points, spin-polarised): 4.9 min on 16 vCPUs (Intel Xeon).", "Together these used 3.5 vCPU-hours."]}}